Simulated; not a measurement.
{"formula": "La10Ge3P3", "space_group": "P-62m", "property": "optical response and colour of a metal", "method": {"name": "r²SCAN", "program": "dft", "known_error": "In our tests on 21 metals, its reflectance near 633 nm missed the measured one by 4 percentage points in the median, but by 19 to 28 in copper, TiN and AuAl₂, and in an earlier test by 38 in VN."}, "notes": ["The spectrum is that of independent particles, without local fields or spin–orbit coupling. The free electrons' damping isn't calculated, but taken as 0.1 eV. The transitions between bands are smeared by 0.1 eV, and their lifetimes, which would smooth peaks and dips, are left out.", "A reflectance is a flat surface's at normal incidence, and the colour is that of its mirror reflection in daylight. They and ε are means over polarisations. The film is free-standing and has that mean ε, and the sunlight is AM1.5G. The sphere is far smaller than the wavelength, and a value for a range is a mean over photon energy.", "r²SCAN misplaces the f levels of La, so the transitions from or to them are unreliable.", "The lowest plasmon is taken as the first energy at which ε₁ rises through zero with an ε₂ under 2, or under 5 if that zero is sharp. The strongest peak of energy loss can lie far higher. Over 8 eV ε₁ often grazes zero, so the plasmon can be many eV wide, and another zero could have counted. Its energy hasn't been tested against measurement."], "caution": "The crystal's structure or ground state is in some doubt; see the notes after the results.", "structure": {"cell": {"a": 8.965, "c": 6.634}, "sites": [["La", "3f", 0.2574, 0, 0], ["La", "3g", 0.7496, 0, 0.5], ["La", "4h", "1/3", "2/3", 0.2669], ["Ge", "3f", 0.6151, 0, 0], ["P", "3g", 0.3791, 0, 0.5]], "relaxed_in": "r²SCAN", "starting_structure": "a calculated one from the Alexandria database"}, "values": {"unscreened_plasma_energy_of_free_electrons_eV": 1.65, "least_unscreened_plasma_energy_over_polarisations_eV": 1.59, "polarisation_of_plasmon_and_onset": "along c", "lowest_plasmon_eV": 10.72, "interband_onset_eV": null, "reflectance_percent": {"450 nm": 42, "550 nm": 42, "633 nm": 47, "650 nm": 48}, "permittivity_at_633_nm": {"ε1": 2.2, "ε2": 15}, "interband_ε2": {"0.5 eV": 51, "0.75 eV": 22, "1 eV": 16, "1.25 eV": 22, "1.5 eV": 21, "2 eV": 15, "3 eV": 12, "5 eV": 8.3}, "colour_CIELAB": {"L*": 72, "a*": 3, "b*": 2, "C*": 4}, "sunlight_absorbed_by_an_opaque_piece_percent": 52, "daylight_through_a_10_nm_film_percent": 33, "width_of_hyperbolic_range_eV": 0.0, "absorption_of_a_small_sphere_in_water_um2_per_um3": {"400 to 700 nm": 16, "700 to 1350 nm": 5.9}, "mean_interband_ε2_from_800_to_2500_nm": 23}, "ground_state": {"method": "r²SCAN", "program": "dft", "energy_above_hull_meV_per_atom": 99, "magnetic_order": "none", "kind_of_order_is_decided_in_this_method": false}, "notes_on_the_results": {"notes": ["The free electrons' plasma energy is 1.65 eV (1.6 across c and 1.8 along c). The plasmon is given for light polarised along c, where the crystal conducts best. That polarisation's ε₁ first rises through zero at 0.24 eV, but with an ε₂ of 88 that is too damped to count as a plasmon. The lowest zero that is sharp, or has little loss, is the plasmon at 10.72 eV.", "Up to 8 eV, the mean ε₂ of the transitions between bands has a local peak of 22 at 1.4 eV. For light polarised along c, the ε₂ of the transitions between bands is already over 1 at 0.3 eV, the lowest energy that is looked at, so no onset is given. A clear window, in which it stays under 1 just above the plasmon, is looked for only where the plasmon lies under 5 eV.", "At 633 nm, depending on the polarisation, it reflects 49% across c and 44% along c, a contrast of 4 points by the unrounded values.", "The absorption of a small sphere of it in water has no strong, clear peak between 0.5 and 5 eV, but rises to 54 μm² per μm³ by 5 eV. The sphere's plasmon needs ε₁ near −3.5 and a small ε₂.", "From 3.65 eV to 4.89 eV, ε₁ is negative for one polarisation and positive for another, and that is the widest of several such stretches. But to count as hyperbolic it has to be larger in size than ε₂ in both, and no such range is 0.05 eV wide. Within that stretch it comes nearest at 3.80 eV, where ε is 1.2 + 9.9i across c and −1.6 + 10i along c.", "The remaining notes are on the crystal's structure and ground state.", "The magnetic order is undecided, since the lowest states are too close to rank with confidence."]}, "run_times": {"this_property": ["r²SCAN single point with independent-particle optics (16 atoms, 175 k-points, 332 bands, k·p interpolation between the k-points): 8.0 min on 4 vCPUs (Intel Xeon)."]}}